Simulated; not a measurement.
{"formula": "BaSrTe4", "space_group": "P4/nbm", "property": "effective masses", "method": {"name": "r²SCAN+rVV10 without spin–orbit coupling or phonons, as the bare bands' conductivity masses, averaged over each edge's carriers at 300 K", "program": "The DFT code and BoltzTraP2 26.3.1", "known_error": "In our tests against HSE06 with spin–orbit coupling, r²SCAN's mean masses were 8% off for the electrons of 12 semiconductors and 13% off for the holes of nine, which were mostly too light."}, "notes": ["A carrier's mass is the harmonic mean over directions.", "The distance to the next band is the least at one k-point, among the states within 0.1 eV of the edge.", "Spin–orbit coupling on its heavy atoms can change the masses markedly.", "Coordinates of k are in the reciprocal axes of the conventional cell.", "The remaining notes are on the crystal's structure and ground state.", "Without spin–orbit coupling, a narrow gap in r²SCAN+rVV10 of a compound of Sb, Te, Hg or Tl can be too wide as well as too narrow."], "values": {"electron_mass_mₑ": 0.46, "electron_masses_by_direction_mₑ": {"in the ab plane": 0.33, "along c": 2.1}, "electron_density_of_states_mass_mₑ": 1.9, "effective_density_of_conduction_states_at_300_K_per_cm3": 6.6e+19, "conduction_bottom_at": "near k = (0.29, 0.25, 0.04)", "distance_to_the_next_conduction_band_eV": 0.14, "hole_mass_mₑ": 0.4, "hole_masses_by_direction_mₑ": {"in the ab plane": 0.29, "along c": 1.8}, "hole_density_of_states_mass_mₑ": 0.51, "effective_density_of_valence_states_at_300_K_per_cm3": 9e+18, "valence_top_at": "Γ", "distance_to_the_next_valence_band_eV": 0.27}, "structure": {"origin_choice": 2, "cell": {"a": 7.109, "c": 8.662}, "sites": [["Ba", "2a", 0.25, 0.25, 0], ["Sr", "2b", 0.25, 0.25, 0.5], ["Te", "8m", 0.1113, 0.8887, 0.2623]], "relaxed_in": "r²SCAN+rVV10", "starting_structure": "a calculated one from the Alexandria database"}, "ground_state": {"method": "r²SCAN+rVV10", "program": "dft", "energy_above_hull_meV_per_atom": 14, "magnetic_order": "none"}, "run_times": {"this_property": ["r²SCAN+rVV10 single point with band energies, 6 runs (12 atoms, 54 k-points): from 8 s (bands at 24 k-points) to 33 s (bands at 320 k-points) on 16 vCPUs (AMD EPYC), summing to 2.4 min.", "r²SCAN+rVV10 single point with band energies (12 atoms, 54 k-points, bands at 1 k-point): 13 s on 4 vCPUs (AMD EPYC).", "BoltzTraP2, band interpolation and Boltzmann transport (12 atoms, 6 bands, 622 irreducible k-points): 9 s on 4 vCPUs (Intel Xeon).", "Together these used 40 vCPU-minutes."]}}